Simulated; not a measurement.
{"material": "amorphous ZrO₂", "defect": "Cu in place of Zr", "method": "These results are calculated by density functional theory, in the hybrid HSE06 unless a key names another functional. The film is modelled by 6 periodic cells, with no surface, which were chosen from 12 for a low energy and a wide gap. First the learned potential PET-MAD-S 1.6 quenched them from the melt at about 70 K/ps, with springs to keep hot anions from pairing. r²SCAN then aged each by keeping whichever of over 100 local disturbances lowered it, and r²SCAN+rVV10 relaxed it to zero stress. Plain r²SCAN then relaxed its atoms once more. Each site is a random Zr atom of a cell. The film only relaxes about the defect, and isn't melted or annealed with it, so an impurity that was there during growth may be bonded otherwise. Our plane-wave PAW DFT code relaxed each charge at fixed volume and spin, first in r²SCAN (500 eV) from distorted starts and from the neighbouring charges' structures, and then in HSE06 (450 eV) from the best of those, at Γ. Spin–orbit coupling and zero-point motion are left out. Charged cells have Kumagai and Oba's correction, and vertical levels that of Gake et al., both in our own code, with the film's dielectric constants from perturbation theory in r²SCAN, at Γ in one to three of its cells.", "known_error": "In our tests, mostly on vacancies, H and main-group guests in oxides and nitrides, a site's thermodynamic level in HSE06 moved by 0.05 eV in VASP at the same structures (root mean square), by 0.2 in a cell four times as large, and by 0.2 with 60% more starts, which moved a mean of six sites by 0.1. Most hardly moved, and a few by 1 eV or more. Those starts moved HSE06's vertical levels by 0.4 eV, and formation energies in both HSE06 and r²SCAN by 0.2, apart from two sites in Si₃N₄. Where we compared them, HSE06's gaps of such cells lay from about 1.5 eV under measured ones (SiO₂ and AlN) to about 1 over (Nb₂O₅), so whether a level near an edge is in a real film's gap isn't settled.", "check_against_measurements": "In HSE06, eleven vertical levels in amorphous oxides were 0.9 eV from measured absorption, photoemission and detrapping energies (root mean square), which misses our bar of 0.6, though an absorption also has the attraction that these leave out. The error in a change was 1.2 eV, against 2.1 for predicting none. HSE06's thermodynamic levels in two silicate glasses failed against redox potentials in melts: under 80% of pairs were in order, and changes were worse than predicting none. A melt compensates each charge and these cells don't, and the errors follow the defect's charge, by about 1 eV for each unit.", "definitions": "A level is the Fermi level at which two relaxed charges are equal in energy, whatever barrier lies between them. A vertical level keeps the atoms of its first charge, and has no attraction between electron and hole. Each method's edges are its own highest filled and lowest empty levels of the same cell with nothing added. They can be tail states, and they and the film's own traps can lie on the miscoordinated atoms that a fast quench leaves. U is the level at which a charge gains an electron less that at which it loses one. It is given only at sites where every carrier is on or beside the defect, and the spin on the Cu changes in both steps with no bond between anions made or broken, so its mean needn't be the difference of the mean levels. A carrier counts as spread if under about half of it lies in a sphere of 15 atoms' volume. So small a cell can't hold a shallow, hydrogen-like state. A state with no unpaired electron is spin-restricted. Each method has its own state of each charge, which is the lowest that it found, except that one with a spread carrier has to be 0.7 eV lower to count, and one with a carrier trapped elsewhere 0.5 eV. Charges that weren't tried can be lower, as the film itself can trap further carriers. A bond is any contact within 0.45 Å of the covalent radii's sum that no third atom bridges at over 80°. Formation energies have the Fermi level at the method's own valence edge, and exchange atoms with fcc Cu and ω-Zr. They leave out what the glass itself gained, where undoing the defect shows a gain. If the Cu held all the change, its formal valence would be the charge plus 4. An atom's spin or share is that in its Voronoi cell.", "charges_tried": ["0", "−1", "−2", "−3"], "site": "2 of 6", "place_angstrom": [8.09, 9.03, 5.37], "bonds_of_the_Zr_that_was_there_in_r2scan": "O at 2.08, O at 2.09, O at 2.11, O at 2.11, O at 2.15, O at 2.19, O at 2.37 Å", "the_host_cells_atoms_by_number_of_bonds_in_r2scan": {"O": {"2": 3, "3": 43, "4": 26}, "Zr": {"5": 1, "6": 15, "7": 16, "8": 4}}, "structure_before_relaxing_made_from_the_r2scan_host": {"lattice_angstrom": [[10.861, 0.151, -0.11], [0.15, 10.76, 0.045], [-0.113, 0.045, 11.464]], "positions_angstrom": {"O1": [0.73, 4.31, 7.29], "O2": [6.19, 6.11, 2.67], "O3": [8.78, 1.59, 7.95], "O4": [4.35, 8.71, 2.46], "O5": [4.2, 3.57, 3.59], "O6": [9.13, 3.8, 9.23], "O7": [7.6, 9.47, 9.8], "O8": [1.07, 7.69, 3.89], "O9": [5.86, 8.81, 6.15], "O10": [7.68, 1.45, 10.52], "O11": [7.83, 4.8, 4.19], "O12": [6.76, 4.52, 10.33], "O13": [4.13, 9.44, 11.27], "O14": [4.54, 1.29, 11.32], "O15": [1.92, 7.58, 10.97], "O16": [0.41, 2.26, 9.18], "O17": [2.06, 2.89, 0.31], "O18": [6.11, 3.83, 1.19], "O19": [1.89, 5.22, 5.14], "O20": [6.24, 3.5, 5.52], "O21": [0.19, 0.56, 0.43], "O22": [4.6, 7.07, 7.99], "O23": [7.41, 7.14, 4.8], "O24": [0.77, 10.2, 3.79], "O25": [3.66, 10.44, 4.67], "O26": [0.07, 10.2, 6.84], "O27": [3.08, 10.4, 7.68], "O28": [3.69, 4.33, 6.91], "O29": [3.76, 1.9, 5.94], "O30": [10.2, -0.07, 9.42], "O31": [2.92, 2.02, 8.66], "O32": [1.68, 2.32, 4.25], "O33": [6.6, 6.89, 9.81], "O34": [0.8, 1.76, 6.66], "O35": [5.22, 6.02, 5.3], "O36": [10.17, 5.62, 4.28], "O37": [10.24, 1.79, 2.98], "O38": [8.07, 9.63, 7.39], "O39": [2.84, 6.3, 2.16], "O40": [9.06, 10.29, 1.9], "O41": [8.75, 6.04, 10.92], "O42": [6.71, 9.46, 3.83], "O43": [2.85, 5.44, 9.22], "O44": [2.15, 10.86, 10.16], "O45": [7.63, 2.49, 3.04], "O46": [9.8, 7.99, 6.16], "O47": [0.65, 5.04, 10.47], "O48": [8.58, 4.92, 1.79], "O49": [0.96, 8.74, 9.03], "O50": [7.55, 6.92, 7.42], "O51": [1.6, 6.89, 7.17], "O52": [6.26, 4.65, 7.89], "O53": [5.37, 1.07, 2.92], "O54": [9.03, 4.99, 6.86], "O55": [10.57, 6.73, 1.85], "O56": [10.1, 6.87, 8.51], "O57": [10.09, 3.06, 0.39], "O58": [6.09, 0.96, 6.67], "O59": [9.24, 8.35, 3.64], "O60": [0.41, 4.04, 2.4], "O61": [6.71, 10.44, 1.16], "O62": [7.72, 7.58, 1.28], "O63": [10.16, 8.82, 0.2], "O64": [8.83, 10.87, 4.72], "O65": [4.8, 6.33, 11.43], "O66": [9.67, 2.81, 5.3], "O67": [4.3, 3.73, 10.22], "O68": [3.55, 7.81, 4.91], "O69": [1.77, 8.99, 1.58], "O70": [2.76, 0.76, 2.15], "O71": [5.67, 1.89, 8.96], "O72": [5.43, 10.08, 8.53], "Zr73": [6.92, 5.76, 0.53], "Zr74": [5.48, 7.71, 4.08], "Zr75": [2.1, 3.29, 6.04], "Zr76": [3.45, 6.35, 6.39], "Zr77": [9.7, 1.86, 10.3], "Zr78": [2.2, 3.52, 9.95], "Zr79": [5.98, 2.73, 10.94], "Zr80": [10.01, 8.99, 7.95], "Zr81": [4.66, 10.47, 6.44], "Zr82": [8.51, 6.56, 3.11], "Zr83": [-0.11, 6.03, 6.3], "Zr84": [7.44, 0.43, 2.96], "Zr85": [0.94, 1.93, 1.68], "Zr86": [8.24, 5.58, 8.99], "Zr87": [4.92, 5.52, 9.45], "Zr88": [8.14, 9.26, 0.3], "Zr89": [9.41, 3.56, 3.41], "Zr90": [4.7, 10.61, 1.38], "Zr91": [6.38, 8.25, 8.31], "Zr92": [7.22, 0.53, 8.55], "Zr93": [1.25, 6.65, 9.27], "Zr94": [5.25, 2.88, 7.09], "Zr95": [7.05, 5.39, 6.02], "Zr96": [2.51, 9.1, 3.61], "Zr97": [10.63, 8.91, 2.32], "Zr98": [10.33, 5.08, 0.46], "Zr99": [10.6, 0.93, 4.9], "Zr100": [3.9, 0.38, 9.58], "Zr101": [9.94, 3.18, 7.4], "Zr102": [0.9, 9.53, 11.03], "Zr103": [3.56, 7.54, 0.77], "Zr104": [1.12, 0.43, 8.23], "Zr105": [6.09, 3.96, 3.24], "Zr106": [1.28, 5.77, 3.23], "Zr107": [3.61, 1.68, 3.81], "Cu108": [8.09, 9.03, 5.37]}}, "gap_in_hse06_ev": 5.35, "gap_in_r2scan_ev": 4.2, "levels": [{"charges": "0/−1", "above_valence_edge_in_hse06_ev": 0.89, "below_conduction_edge_in_hse06_ev": 4.46, "above_valence_edge_in_r2scan_ev": 0.28, "notes_on_hse06": ["Here the spin changes on the atoms beside the Cu, and hardly on the Cu itself."]}, {"charges": "−1/−2", "above_valence_edge_in_hse06_ev": 1.67, "below_conduction_edge_in_hse06_ev": 3.68, "above_valence_edge_in_r2scan_ev": 1.54}, {"charges": "−2/−3", "above_valence_edge_in_hse06_ev": 3.91, "below_conduction_edge_in_hse06_ev": 1.44, "above_valence_edge_in_r2scan_ev": 3.07}], "vertical_levels": [{"from_charge": "0", "to_charge": "−1", "above_valence_edge_in_hse06_ev": 2.11, "below_conduction_edge_in_hse06_ev": 3.24}, {"from_charge": "−1", "to_charge": "−2", "above_valence_edge_in_hse06_ev": 2.77, "below_conduction_edge_in_hse06_ev": 2.58}, {"from_charge": "−2", "to_charge": "−1", "above_valence_edge_in_hse06_ev": 0.68, "below_conduction_edge_in_hse06_ev": 4.67}, {"from_charge": "−2", "to_charge": "−3", "above_valence_edge_in_hse06_ev": 5.08, "below_conduction_edge_in_hse06_ev": 0.27}, {"from_charge": "−3", "to_charge": "−2", "above_valence_edge_in_hse06_ev": 2.61, "below_conduction_edge_in_hse06_ev": 2.74}], "u_by_charge_in_hse06_ev": {"−2": 2.24}, "states_in_hse06": [{"charge": "0", "unpaired_electrons": 3, "carriers": "on or beside the defect", "lowest_of_the_charges_tried_at_fermi_levels": "below 0.89 eV", "formation_energy_in_r2scan_ev": 11.39, "bonds_of_the_added_Cu": "O at 1.93, O at 1.96, O at 1.99, O at 2.01, O at 2.06, O at 2.07 Å", "atoms_with_most_spin": [{"atom": "Cu108", "spin": 1.05}, {"atom": "O46", "spin": 0.9, "from_the_added_atom_angstrom": 2.1, "bonds": "Cu at 2.06, Zr at 2.18, Zr at 2.25 Å"}, {"atom": "O42", "spin": 0.27, "from_the_added_atom_angstrom": 2.0, "bonds": "Cu at 1.99, Zr at 2.10, Zr at 2.11 Å"}, {"atom": "O59", "spin": 0.15, "from_the_added_atom_angstrom": 1.9, "bonds": "Cu at 1.93, Zr at 1.99, Zr at 2.01 Å"}], "other_minima": [{"uncorrected_energy_over_this_in_hse06_ev": 0.09, "unpaired_electrons": 1, "carriers": "some trapped elsewhere in the film"}, {"uncorrected_energy_over_this_in_hse06_ev": 0.19, "unpaired_electrons": 3}, {"uncorrected_energy_over_this_in_hse06_ev": 0.28, "unpaired_electrons": 1}, {"uncorrected_energy_over_this_in_hse06_ev": 0.44, "unpaired_electrons": 1}], "unpaired_electrons_tried_in_either_method": [1, 3], "starts": {"HSE06": 6, "r²SCAN": 15}, "largest_force_ev_per_angstrom": 0.039, "relaxed_positions_of_atoms_that_moved_over_0.15_angstrom": {"O5": [4.34, 3.51, 3.51], "O7": [8.0, 9.38, 9.56], "O9": [5.44, 8.71, 6.21], "O26": [-0.09, 10.13, 6.92], "O32": [1.81, 2.46, 4.18], "O38": [7.87, 9.56, 7.14], "O42": [6.75, 9.49, 4.02], "O68": [3.47, 7.69, 4.81], "Zr74": [5.51, 7.79, 4.23], "Zr80": [9.74, 9.04, 8.17], "Zr91": [6.34, 8.22, 8.13], "Zr92": [7.19, 0.52, 8.39], "Cu108": [8.28, 9.02, 5.19]}}, {"charge": "−1", "unpaired_electrons": 2, "carriers": "on or beside the defect", "lowest_of_the_charges_tried_at_fermi_levels": "above 0.89 eV and below 1.67 eV", "formation_energy_in_r2scan_ev": 11.67, "correction_included_in_hse06_ev": 0.18, "bonds_of_the_added_Cu": "O at 1.90, O at 1.98, O at 1.99, O at 2.00, O at 2.04, O at 2.19 Å", "atoms_with_most_spin": [{"atom": "Cu108", "spin": 1.04}, {"atom": "O42", "spin": 0.24, "from_the_added_atom_angstrom": 2.0, "bonds": "Cu at 1.99, Zr at 2.08, Zr at 2.10 Å"}, {"atom": "O59", "spin": 0.17, "from_the_added_atom_angstrom": 1.9, "bonds": "Cu at 1.90, Zr at 2.00, Zr at 2.00 Å"}, {"atom": "O64", "spin": 0.14, "from_the_added_atom_angstrom": 2.0, "bonds": "Cu at 1.98, Zr at 2.01, Zr at 2.12 Å"}], "unpaired_electrons_tried_in_either_method": [0, 2], "starts": {"HSE06": 2, "r²SCAN": 12}, "largest_force_ev_per_angstrom": 0.03, "relaxed_positions_of_atoms_that_moved_over_0.15_angstrom": {"O9": [5.47, 8.72, 6.24], "O38": [7.95, 9.55, 7.23], "O42": [6.78, 9.51, 4.06], "O49": [0.79, 8.7, 9.04], "Zr74": [5.5, 7.86, 4.3], "Zr80": [9.89, 8.97, 7.83], "Cu108": [8.35, 8.98, 5.16]}}, {"charge": "−2", "unpaired_electrons": 1, "carriers": "on or beside the defect", "lowest_of_the_charges_tried_at_fermi_levels": "above 1.67 eV and below 3.91 eV", "formation_energy_in_r2scan_ev": 13.22, "correction_included_in_hse06_ev": 0.52, "bonds_of_the_added_Cu": "O at 2.00, O at 2.00, O at 2.00, O at 2.09, O at 2.10 Å", "atoms_with_most_spin": [{"atom": "Cu108", "spin": 0.75}], "unpaired_electrons_tried_in_either_method": [1], "starts": {"HSE06": 2, "r²SCAN": 12}, "largest_force_ev_per_angstrom": 0.008, "relaxed_positions_of_atoms_that_moved_over_0.15_angstrom": {"O2": [6.29, 5.97, 2.63], "O7": [7.45, 9.55, 9.94], "O9": [5.54, 8.76, 6.26], "O38": [8.01, 9.55, 7.55], "O42": [6.73, 9.55, 4.02], "O49": [0.81, 8.69, 9.03], "O55": [10.72, 6.69, 1.72], "O59": [9.28, 8.24, 3.42], "Zr74": [5.5, 7.93, 4.35], "Zr80": [9.95, 8.96, 7.75], "Cu108": [8.29, 8.98, 5.12]}}, {"charge": "−3", "unpaired_electrons": 0, "carriers": "on or beside the defect", "lowest_of_the_charges_tried_at_fermi_levels": "above 3.91 eV", "formation_energy_in_r2scan_ev": 16.29, "correction_included_in_hse06_ev": 1.05, "bonds_of_the_added_Cu": "O at 2.06, O at 2.20, O at 2.27, O at 2.28, O at 2.31, O at 2.33 Å", "unpaired_electrons_tried_in_either_method": [0, 2], "starts": {"HSE06": 2, "r²SCAN": 11}, "largest_force_ev_per_angstrom": 0.019, "relaxed_positions_of_atoms_that_moved_over_0.15_angstrom": {"O2": [6.29, 5.93, 2.61], "O7": [7.47, 9.54, 9.91], "O9": [5.53, 8.77, 6.27], "O38": [8.0, 9.55, 7.51], "O42": [6.57, 9.58, 3.9], "O46": [10.0, 7.85, 6.07], "O49": [0.78, 8.7, 9.01], "O55": [10.71, 6.71, 1.74], "O59": [9.25, 8.28, 3.5], "O64": [8.92, 11.06, 4.71], "Zr74": [5.53, 7.96, 4.35], "Zr80": [9.94, 8.9, 7.7], "Cu108": [8.31, 9.19, 5.36]}}]}